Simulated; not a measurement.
{"formula": "Ca6Bi3P", "space_group": "P2_1/c", "property": "relaxed structure and formation energy", "method": {"name": "r²SCAN+rVV10", "program": "our DFT code"}, "notes": ["A learned potential took the relaxation's first steps, and DFT finished it. No distortion of lower symmetry was looked for, except any that an order of spins or orbitals brings, so the crystal may be unstable against one.", "The values with spin–orbit coupling rest on a further run, with no atom moved. All the others leave it out. In our tests on six compounds, our DFT code and VASP differed by 0.01 eV per atom on average in the coupling's effect on the formation energy.", "The hull is built from a list of measured and predicted phases of these elements, in the same method. Most of those were relaxed by a learned potential and then loosely by DFT, which in a few left the potential's cell as it was.", "Without spin–orbit coupling, which lowers free atoms of Tl, Pb, Bi and Po, the cohesive energy is too high.", "A label such as Ca1 counts that element's sites, in the structure's order.", "The formation energy is relative to fcc Ca, rhombohedral Bi and black P (measured enthalpies usually start from red P or else from white P, which lies higher).", "Our list of phases has no other structure of this formula, so none was compared.", "Without spin–orbit coupling, the gap in r²SCAN+rVV10 of a compound of Pb, Bi or Po can be far wider than the real one, as it is in PbTe and Bi₂Te₃.", "With spin–orbit coupling a gap in r²SCAN+rVV10 is usually too narrow, so it needn't be nearer the real one than the gap without."], "structure": {"cell": {"a": 7.652, "b": 8.163, "c": 13.199, "beta": 124.89}, "sites": [["Ca", "4e", 0.1391, 0.1793, 0.4401], ["Ca", "4e", 0.2536, 0.7052, 0.4292], ["Ca", "4e", 0.3974, 0.0657, 0.2618], ["Bi", "2a", 0, 0, 0], ["Bi", "4e", 0.2239, 0.0745, 0.7472], ["P", "2d", 0.5, 0, 0.5]], "relaxed_in": "r²SCAN+rVV10", "before_relaxation": {"source": "a calculated one from the Alexandria database", "space_group": "P2_1/c", "cell": {"a": 7.694, "b": 8.24, "c": 13.293, "beta": 124.65}, "sites": [["Ca", "4e", 0.1404, 0.1776, 0.4417], ["Ca", "4e", 0.2553, 0.7062, 0.4292], ["Ca", "4e", 0.3967, 0.0639, 0.2626], ["Bi", "2a", 0, 0, 0], ["Bi", "4e", 0.2218, 0.076, 0.7465], ["P", "2d", 0.5, 0, 0.5]]}}, "values": {"formation_energy_eV_per_atom": -1.077, "energy_above_hull_meV_per_atom": 63, "cohesive_energy_eV_per_atom": 3.52, "band_gap_eV": 1.01, "gap_is_direct": true, "least_direct_gap_eV": 1.01, "density_g_per_cm3": 4.41, "volume_Å3_per_atom": 33.81, "magnetic_order": "none", "formation_energy_with_spin_orbit_eV_per_atom": -1.062, "band_gap_with_spin_orbit_eV": 0.76, "least_direct_gap_with_spin_orbit_eV": 0.76, "dimensions_of_bonding": 3, "is_polar": false, "nearest_neighbours_Å": {"Ca–P": 2.81, "Ca–Bi": 3.08}, "neighbours": {"Ca1": "1 P at 2.81 Å and 4 Bi at 3.09 to 3.82 Å", "Ca2": "1 P at 2.86 Å, 4 Bi (3 at 3.08 to 3.50 and 1 at 3.98 Å) and 4 Ca at 3.85 to 4.04 Å", "Ca3": "1 P at 2.82 Å and 3 Bi (1 at 3.08 and 2 at 3.18 Å) [CaPBi₃, with angles of 89 to 133°]", "Bi1": "6 Ca (4 at 3.08 and 2 at 3.09 Å) [octahedron, angles 83 to 97°]", "Bi2": "8 Ca at 3.18 to 3.98 Å", "P": "6 Ca (2 at 2.81, 2 at 2.82 and 2 at 2.86 Å) [PCa₆ octahedron, angles 85 to 95°]"}, "lowest_mixture_of_other_formulas": [{"formula": "Ca3Bi2", "space_group": "Pnma", "share_of_atoms": 0.5, "formation_energy_eV_per_atom": -1.056, "structure_is_from": "our own calculations"}, {"formula": "Ca3BiP", "space_group": "Pnma", "share_of_atoms": 0.5, "formation_energy_eV_per_atom": -1.223, "structure_is_from": "OQMD"}], "energy_above_that_mixture_meV_per_atom": 63}, "notes_on_the_results": {"notes": ["No moments survive from a start with parallel spins.", "The band gap is direct, at Γ.", "Spin–orbit coupling changes the gap by at most a third, and on average narrows the direct gaps by under a third of the least one, so the bands are taken not to be inverted by it."], "on_the_method": {"known_error": "On compounds with a large volume per atom in our tests, it missed measured formation enthalpies by 0.06 eV per atom and volumes by 1.7% on average. Its competing phases and elements may have used any of our builds. Put on one zero, their energies agreed within 0.13 meV per atom in nine of ten, but about one magnetic run in fifty ended in another state."}}, "run_times": {"relaxation_and_ground_state": ["The learned potential PET-MAD, first guess at the structure, which DFT may not use (20 atoms): 13 s on 4 vCPUs (AMD EPYC).", "Our DFT code, r²SCAN+rVV10 single point, 2 runs (20 atoms): 10 s (60 k-points) and 13 s (18 k-points, spin-polarised) on 16 vCPUs (AMD EPYC).", "Our DFT code, r²SCAN+rVV10 single point (20 atoms, 12 k-points): 19 s on 4 vCPUs (Intel Xeon).", "Our DFT code, r²SCAN+rVV10 relaxation (20 atoms, 36 k-points, 5 steps): 18 s on 16 vCPUs (AMD EPYC).", "Our DFT code, r²SCAN+rVV10 single point with band energies, 2 runs (20 atoms, 18 k-points): 10 s (bands at 11 k-points) and 14 s (bands at 68 k-points) on 16 vCPUs (AMD EPYC).", "Our DFT code, r²SCAN+rVV10+SOC single point with band energies, 2 runs (20 atoms, 12 k-points): 25 s (bands at 13 k-points) and 26 s (with a search for the band edges over many further k-points) on 16 vCPUs (AMD EPYC).", "Together these used 33 vCPU-minutes."]}}